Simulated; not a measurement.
{"formula": "Fe2TiO4", "space_group": "C2/c", "property": "relaxed structure and formation energy", "method": {"name": "r²SCAN+U (U = 2.5 eV on Fe and 1.4 eV on Ti)", "program": "dft", "known_error": "On oxides and halides with a U in our tests, it missed measured formation enthalpies by 0.03 eV per atom and volumes by 1% on average. Its competing phases and elements may have used any of our builds. Put on one zero, their energies agreed within 0.13 meV per atom in nine of ten, but about one magnetic run in fifty ended in another state."}, "notes": ["A learned potential took the relaxation's first steps, and DFT finished it. No distortion of lower symmetry was looked for, except any that an order of spins or orbitals brings, so the crystal may be unstable against one.", "The hull is built from a list of measured and predicted phases of these elements, in the same method. Most of those were relaxed by a learned potential and then loosely by DFT, which in a few left the potential's cell as it was.", "The energies of the metals with a U, and of O₂, F₂ and Cl₂, each have a shift that is fitted to measured formation enthalpies.", "A label such as Fe1 counts that element's sites, in the structure's order.", "The formation energy is relative to Fe's fitted energy, Ti's fitted energy and O₂'s fitted energy.", "In our tests on oxides, the gap in r²SCAN with a U missed measured ones by 0.5 eV on average, and was about as often too wide as too narrow.", "r²SCAN+U can choose the wrong magnetic order, or give one to a crystal that really has none."], "caution": "Some of these results are doubtful; see the notes after them.", "structure": {"cell": {"a": 8.281, "b": 8.905, "c": 5.901, "beta": 133.9}, "sites": [["Fe", "4a", 0, 0, 0], ["Fe", "4e", 0, 0.3873, 0.25], ["Ti", "4c", 0.25, 0.25, 0], ["O", "8f", 0.0048, 0.2482, 0.53], ["O", "8f", 0.2435, 0.0313, 1.0011]], "relaxed_in": "r²SCAN+U (U = 2.5 eV on Fe and 1.4 eV on Ti)", "before_relaxation": {"source": "a calculated one from the Materials Project", "space_group": "C2/c", "cell": {"a": 8.45, "b": 8.909, "c": 6.031, "beta": 134.34}, "sites": [["Fe", "4a", 0, 0, 0], ["Fe", "4e", 0, 0.3861, 0.25], ["Ti", "4c", 0.25, 0.25, 0], ["O", "8f", 0.0046, 0.2504, 0.5328], ["O", "8f", 0.2402, 0.0301, 0.9889]]}}, "values": {"formation_energy_eV_per_atom": -2.244, "energy_above_hull_meV_per_atom": 20, "band_gap_eV": 0.77, "gap_is_direct": false, "least_direct_gap_eV": 0.9, "density_g_per_cm3": 4.74, "volume_Å3_per_atom": 11.2, "magnetic_order": "ferrimagnetic", "kind_of_order_is_decided_in_this_method": true, "net_moment_μB_per_formula_unit": 0.0, "dimensions_of_bonding": 3, "is_polar": false, "nearest_neighbours_Å": {"Ti–O": 1.95, "Fe–O": 2.0}, "neighbours": {"Fe1": "6 O (2 at 2.03, 2 at 2.15 and 2 at 2.22 Å) [FeO₆ octahedron, angles 79 to 101°]", "Fe2": "4 O (2 at 2.00 and 2 at 2.04 Å) [FeO₄ tetrahedron, angles 100 to 113°]", "Ti": "6 O (2 at 1.95, 2 at 1.99 and 2 at 2.00 Å) [TiO₆ octahedron, angles 83 to 97°]", "O1": "2 Ti at 1.99 and 2.00 Å and 2 Fe at 2.04 and 2.22 Å", "O2": "1 Ti at 1.95 Å and 3 Fe (1 at 2.00, 1 at 2.03 and 1 at 2.15 Å)"}, "shortest_distances_of_other_pairs_Å": {"Fe–Fe": 2.95, "Ti–Ti": 2.98, "Fe–Ti": 3.04}, "lowest_mixture_of_other_formulas": [{"formula": "FeTiO3", "space_group": "P-1", "share_of_atoms": 0.714, "formation_energy_eV_per_atom": -2.592, "structure_is_from": "the Materials Project"}, {"formula": "Fe3O4", "space_group": "Imma", "share_of_atoms": 0.25, "formation_energy_eV_per_atom": -1.65, "structure_is_from": "the Materials Project"}, {"formula": "Fe", "share_of_atoms": 0.036}], "energy_above_that_mixture_meV_per_atom": 20}, "measured": ["Measured on Fe2TiO4 (Fd-3m): band gap 2.2 eV.", "Measured on Fe2TiO4 (Fd-3m): band gap 2.12 eV.", "Measured on Fe2TiO4 (ulvöspinel, Fd-3m): density 4.78 g/cm³ (specific gravity of mineral).", "Measured on Fe2TiO4 (ulvöspinel, Fd-3m): density 4.8 g/cm³.", "Measured on Fe2TiO4 (spinel, Fd-3m): density 4.775 g/cm³ (X-ray).", "Measured on Fe2TiO4 (spinel, Fd-3m): formation enthalpy -1501.2 kJ/mol (298 K).", "Measured on Fe2TiO4 (ulvospinel, Fd-3m): formation enthalpy -1488.5 kJ/mol (298 K).", "Measured on Fe2TiO4 (ulvöspinel, Fd-3m): formation enthalpy -1493.8 kJ/mol (298.15 K).", "Measured on Fe2TiO4 (ulvöspinel, Fd-3m): saturation moment per atom 0.029 μB (in a saturating field, approximate; weak net moment of a nominal antiferromagnet).", "Measured on Fe2TiO4 (spinel, Fd-3m): saturation moment per atom 0.0514 μB.", "Measured on TiFe2O4 (Fd-3m): volume 11.14 Å³/atom (diffraction)."], "notes_on_the_results": {"notes": ["One structure of this formula that might lie lower, Fe₂TiO₄ (from the Materials Project, space group Cm, with 56 atoms in its primitive cell), went uncalculated, so the energy above the hull may be too low.", "Through its 6 O, Fe1 shares edges with 2 Fe and 4 Ti, and corners with 6 Fe (Fe–O–Fe 116 to 123°). Through its 4 O, Fe2 shares corners with 6 Fe (Fe–O–Fe 116 to 123°) and 6 Ti. Through its 6 O, Ti shares edges with 4 Fe and 2 Ti, and corners with 6 Fe.", "Another structure of this formula, one built by analogy with a form of Mn₂TiO₄, in space group P4_3, lies 15 meV per atom below the crystal. That structure has a formation energy of −2.259 eV per atom and 11.2 Å³ per atom, and is listed with 28 atoms in its primitive cell. On its own mesh of k-points, that structure's gap is 1.6 eV in r²SCAN+U (a full calculation may find another magnetic order, and a gap that differs by about 1 eV).", "Another structure of this formula, in space group C2/m, lies 9 meV per atom below the crystal.", "The lowest calculated mixture of competing phases rests on the fitted energy of Fe, with which that metal's compounds are usually off by 0.1 eV for each of its atoms, and seldom by over 0.3. Alloys and other metal-rich compounds of Fe are left out in r²SCAN+U, and one of them might lower the mixture.", "Occupations of the d shells' natural orbitals, out of 1 for each spin, with U = 2.5 eV on Fe and 1.4 eV on Ti: Fe1, majority 1.00 × 2, 0.99 × 2, 0.98 and minority 0.96, 0.15, 0.09, 0.05, 0.04; Fe2, majority 1.00, 0.99 × 4 and minority 0.98, 0.10, 0.08, 0.06, 0.05; Ti, majority 0.31, 0.29, 0.18, 0.17, 0.15 and minority 0.29 × 2, 0.20, 0.16, 0.13.", "The electrons with a U may settle in several states, and this is the lowest that a search found in this cell.", "The band gap is indirect, from the zone-boundary point k = (0, 1, 0) to Γ. Both edges of the gap belong to the spin of the negative moments. The least direct gap within one spin lies at the zone-boundary point k = (0, 1, 0). Here k is in the reciprocal axes of the conventional cell."]}, "run_times": {"relaxation_and_ground_state": ["r²SCAN+U single point, 10 runs (14 atoms, spin-polarised): from 10 s (36 k-points, light settings) to 40 s (5×5×5 k-mesh, light settings) on 4 vCPUs (AMD EPYC), summing to 3.7 min.", "r²SCAN+U single point, 14 runs (spin-polarised): from 11 s (14 atoms, 5×5×5 k-mesh, light settings) to 50 s (28 atoms, 64 k-points, light settings) on 16 vCPUs (AMD EPYC), summing to 7.0 min.", "r²SCAN+U search for the lowest filling of the orbitals, 2 runs (14 atoms, 16 k-points, spin-polarised, light settings): 24 s to 2.6 min each on 4 vCPUs (AMD EPYC).", "r²SCAN+U relaxation, 4 runs (spin-polarised): from 20 s (14 atoms, 252 k-points, 2 steps) to 68 s (28 atoms, 60 k-points, 9 steps) on 16 vCPUs (AMD EPYC), summing to 2.6 min.", "r²SCAN+U single point (14 atoms, 5×5×5 k-mesh, light settings): 19 s on 4 vCPUs (AMD EPYC).", "r²SCAN+U single point with band energies, 2 runs (14 atoms, 252 k-points, spin-polarised): 15 s (bands at 20 k-points) and 28 s (bands at 239 k-points) on 16 vCPUs (AMD EPYC).", "Together these used 3.2 vCPU-hours."]}}